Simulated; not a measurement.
{"formula": "TlDyTe2", "space_group": "R-3m", "property": "lattice thermal conductivity", "of": {"temperature_K": 300}, "method": {"name": "the phonons' Boltzmann equation with three-phonon, four-phonon and isotope scattering, and wave-like tunnelling between branches, on forces from r²SCAN+rVV10", "program": "Our DFT code, phono3py 4.13 and FourPhonon 1.3, with our own scripts for the force constants", "known_error": "In our test of r²SCAN near 300 K on 44 crystals that are bonded in three dimensions, it lay typically 13% above single crystals' measured values and 50% above polycrystals', and one in ten was off by a factor of 2."}, "notes": ["The crystal is taken as perfectly ordered, and any mixing of its elements on one kind of site, as in a solid solution, would usually lower the conductivity, and greatly if their masses differ widely.", "The conductivity is a mean over directions, for the perfect lattice as it is at 0 K, whether or not that survives to this temperature.", "The force constants were fitted to the forces in 108 randomly displaced supercells, with Born charges found by perturbation theory in our DFT code with r²SCAN.", "The strongest bonds set the cubic forces' share, which says little of a loosely held atom.", "The carriers' medians are weighted by the heat that each mode carries, and that of the free path needn't be the product of the other two. These medians follow whichever modes still carry the heat, so more scattering can raise them.", "Branches are counted from the lowest at each wavevector.", "The phonons' mesh has 3,969 wavevectors, and a listed mode's share of the heat is that of all its equivalent wavevectors together. The modes nearest Γ also stand for the longer waves that the mesh misses, so their shares, and those of the lowest frequencies, depend on the mesh. The four-phonon rates are sampled at random, so the lifetime and share of a mode that is scattered mostly that way can be far off.", "Tunnelling between branches is in the conductivity, and is left out of the shares of the heat and of the medians.", "The 4f levels of Dy, which scatter phonons and hold heat in a real crystal, are left out.", "Wavevectors q are in the reciprocal axes of the conventional cell.", "The vibrations are calculated without spin–orbit coupling, which can shift them with such heavy atoms.", "Our tests of these vibrations against measurement had no crystal with a partly filled 4f shell in the core.", "The remaining notes are on the crystal's structure and ground state.", "Dy is calculated as trivalent, with its 4f electrons held in the core, so their moment and levels are left out. Its PAW file is pslibrary's, regenerated with an added f projector that was set by agreement with VASP.", "Without spin–orbit coupling, a narrow gap in r²SCAN+rVV10 of a compound of Sb, Te, Hg or Tl can be too wide as well as too narrow.", "With spin–orbit coupling a gap in r²SCAN+rVV10 is usually too narrow, so it needn't be nearer the real one than the gap without.", "The ground state's values with spin–orbit coupling are our DFT code's without it, plus the changes that VASP finds in r²SCAN, since our DFT code can't add it with our PAW files that hold 4f electrons in the core."], "caution": "The crystal's structure or ground state is in some doubt; see the notes after the results.", "values": {"conductivity_W_per_m_K": 1.3, "conductivity_by_axis_W_per_m_K": {"a": 1.4, "b": 1.4, "c": 1.2}, "isotopically_pure_conductivity_W_per_m_K": 1.3, "conductivity_in_100_nm_grains_W_per_m_K": 1.0, "conductivity_by_axis_within_one_100_nm_grain_W_per_m_K": {"a": 1.1, "b": 1.1, "c": 0.79}, "frequency_below_which_heat_is_carried_in_100_nm_grains_cm-1": {"50%": 32, "90%": 114}, "percent_of_heat_by_the_lowest_three_branches_in_100_nm_grains": 67, "lattice_thermal_diffusivity_mm2_per_s": 1.1, "isochoric_heat_capacity_MJ_per_m3_K": 1.2, "heat_carriers": {"median_free_path_nm": 17, "median_speed_km_per_s": 1.4, "median_lifetime_ps": 11, "percent_of_heat_capacity_that_carries_half_the_heat": 2.1}, "frequency_below_which_heat_is_carried_cm-1": {"50%": 29, "90%": 102}, "percent_of_heat_by_frequency_cm-1": {"0 to 20": 32, "20 to 40": 41, "40 to 60": 8, "60 to 80": 7, "80 to 100": 1, "100 to 120": 4, "120 to 140": 6, "over 140": 1}, "percent_of_heat_by_branch": {"1": 34, "2": 25, "3": 17, "4": 3, "5": 6, "6": 4, "7 to 12": 11}, "modes_that_carry_the_most_heat": [{"branch": 3, "at": "q = (1/21, 0, 0)", "equivalent_wavevectors": 6, "frequency_cm-1": 12, "speed_km_per_s": 3.2, "lifetime_ps": 56, "percent_of_heat": 3.5}, {"branch": 1, "at": "q = (0, 1/21, 1/3)", "equivalent_wavevectors": 6, "frequency_cm-1": 9, "speed_km_per_s": 1.6, "lifetime_ps": 220, "percent_of_heat": 3.3}, {"branch": 2, "at": "q = (1/21, 0, 1/3)", "equivalent_wavevectors": 6, "frequency_cm-1": 10, "speed_km_per_s": 1.8, "lifetime_ps": 160, "percent_of_heat": 3.1}, {"branch": 3, "at": "q = (0, 0, 1/3)", "equivalent_wavevectors": 2, "frequency_cm-1": 13, "speed_km_per_s": 2.8, "lifetime_ps": 110, "percent_of_heat": 2.3}, {"branch": 1, "at": "q = (1/21, 0, 0)", "equivalent_wavevectors": 6, "frequency_cm-1": 7, "speed_km_per_s": 2.0, "lifetime_ps": 64, "percent_of_heat": 1.6}, {"branch": 2, "at": "q = (1/21, 0, 0)", "equivalent_wavevectors": 6, "frequency_cm-1": 7, "speed_km_per_s": 2.0, "lifetime_ps": 64, "percent_of_heat": 1.6}, {"branch": 1, "at": "q = (1/21, 0, 1/3)", "equivalent_wavevectors": 6, "frequency_cm-1": 9, "speed_km_per_s": 1.4, "lifetime_ps": 130, "percent_of_heat": 1.6}, {"branch": 2, "at": "q = (1/21, 1/21, 1/3)", "equivalent_wavevectors": 12, "frequency_cm-1": 14, "speed_km_per_s": 2.0, "lifetime_ps": 39, "percent_of_heat": 1.5}], "heat_capacity_weighted_anharmonic_linewidth_percent_of_frequency": 3.2, "cubic_forces_at_classical_thermal_displacements_percent_of_harmonic": 22, "four_phonon_percent_of_heat_carrying_phonons_scattering": 17, "tunnelling_percent_of_conductivity": 6}, "structure": {"cell": {"a": 4.399, "c": 24.271}, "sites": [["Tl", "3a", 0, 0, 0], ["Dy", "3b", 0, 0, 0.5], ["Te", "6c", 0, 0, 0.2384]], "relaxed_in": "r²SCAN+rVV10", "starting_structure": "a calculated one from the Materials Project"}, "ground_state": {"method": "r²SCAN+rVV10", "program": "our DFT code", "energy_above_hull_meV_per_atom": 0, "magnetic_order_without_4f_moments": "none"}, "notes_on_the_results": {"notes": ["The conductivity would be 23% higher without four-phonon scattering, and 1% lower in the relaxation-time approximation.", "Our own correction for the longest sound waves, which phono3py's mesh samples poorly, gives 8% of the conductivity.", "The grains' walls are taken to scatter every phonon. The conductivity in grains includes 0.07 W/(m K) of tunnelling, which was calculated again with the walls' scattering added to the modes' widths. The values by axis within one grain include tunnelling.", "Tunnelling isn't calculated again for the mean values without four-phonon scattering and with one isotope of each element, but is held at 0.07 W/(m K).", "By the fitted force constants, the lowest optical mode at Γ is 44 cm⁻¹, moving the atoms mostly perpendicular to c, with 67% of its kinetic energy on Tl, 18% on Dy and 15% on Te; and the lowest mode of the waves that double the cell, at q = (0, 1/2, 1), is 31 cm⁻¹, with 68% of its kinetic energy on Tl, 19% on Te and 13% on Dy. Under 40 cm⁻¹ the fit can be off by tens of cm⁻¹, and can hide a weak instability. A mode can be low because its atoms are heavy, so these shares needn't show which atom is held most loosely.", "A separate calculation of its harmonic spectrum, by frozen waves, found no imaginary mode at its own wavevectors.", "The remaining notes are on the crystal's structure and ground state.", "The ground state's band edges weren't searched for again with spin–orbit coupling, so its gap with that may be too wide."]}, "run_times": {"this_property": ["Drawing of randomly displaced supercells: 1 s on 4 vCPUs (AMD EPYC).", "Our DFT code, r²SCAN+rVV10 single point, 58 runs: from 8 s (28 atoms, 2×2×2 k-mesh) to 26 s (32 atoms, 18 k-points) on 16 vCPUs (AMD EPYC), summing to 14 min.", "Our DFT code, r²SCAN+rVV10 single point, 54 runs: from 12 s (16 atoms, 2×2×2 k-mesh) to 41 s (20 atoms, 12 k-points) on 4 vCPUs (AMD EPYC), summing to 19 min.", "Our DFT code, r²SCAN DFPT permittivity and Born charges with their ground state (4 atoms, 108 k-points, 864-point k-mesh for the field's response in a reduced basis, 1,176-point k-mesh for the sum of the electric susceptibility): 4.0 min on 4 vCPUs (AMD EPYC).", "phono3py and FourPhonon, phonon Boltzmann transport with three-phonon scattering and randomly sampled four-phonon processes, after a fit of force constants to given forces (4 atoms, 3,969 three-phonon q-points): 4.5 min on 16 vCPUs (AMD EPYC).", "Together these used 6.3 vCPU-hours."]}}